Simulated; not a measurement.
{"formula": "MnCO3", "space_group": "R-3c", "property": "the elastic constants, and the bulk, shear and Young's moduli", "method": {"name": "small strains, starting from the crystal as relaxed in optB86b-vdW", "program": "VASP 6.6.1", "run_in": "optB86b-vdW", "as_run": ["VASP strained the relaxed crystal, in optB86b-vdW."], "by_quantity": ["bulk modulus: optB86b-vdW, Hill's mean"], "in_general": "The cell is strained slightly along each independent direction, its atoms are relaxed, and the elastic constants are read from the stresses, in the ground state's own method and magnetic order. The moduli are Hill's means for a dense polycrystal at 0 K. They say how a perfect crystal gives at first, and nothing of when it yields or breaks. Our DFT code, VASP or ABINIT gives the forces and stresses, and our own scripts fit the constants to them. Outside our DFT code they also relax the atoms, and they correct VASP's stress for its cutoff."}, "notes": ["VASP strained the relaxed crystal, in optB86b-vdW."], "structure": {"cell": {"a": 4.776, "c": 15.46}, "sites": [["Mn", "6b", 0, 0, 0], ["C", "6a", 0, 0, 0.25], ["O", "18e", 0.2716, 0, 0.25]], "relaxed_in": "optB86b-vdW", "starting_structure": "a measured one from the Crystallography Open Database"}, "values": {"bulk_modulus_in_GPa": 106, "shear_modulus_in_GPa": 45, "Young's_modulus_in_GPa": 119}, "notes_on_the_results": {"notes": ["Elastic constants in GPa (atoms relaxed under strains of about 1%, x along a and y in the plane of a and b): C₁₁ = 208, C₁₂ = 88.2, C₁₃ = 70.8, C₃₃ = 121, C₄₄ = 40.9, C₁₄ = 16.7.", "A polycrystal, by Hill's mean: bulk modulus 106 GPa, shear modulus 45.4 GPa, Young's modulus 119 GPa, Poisson's ratio 0.31."]}, "run_times": {"this_calculation": ["The learned potential PET-OMat, finite-difference Hessian to precondition DFT's relaxation, 5 runs (10 atoms): 8 to 10 s each on 4 vCPUs (AMD EPYC), summing to 44 s.", "VASP, optB86b-vdW relaxation in a fixed cell for the elastic constants, 5 runs (10 atoms, 196 k-points, spin-polarised): from 1.8 min (2 steps) to 7.3 min (4 steps) on 16 vCPUs (AMD EPYC), summing to 25 min.", "Together these used 6.6 vCPU-hours."]}}